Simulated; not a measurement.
{"material": "PbHfO₃/La₀.₅Y₀.₅InO₃ on La₀.₅Y₀.₅InO₃(001)", "family": "junctions of perovskite oxides", "design": {"substrate": "La0.5Y0.5InO3", "face": "001", "first": "PbHfO3", "second": "La0.5Y0.5InO3"}, "junction": "PbHfO₃/La₀.₅Y₀.₅InO₃ on La₀.₅Y₀.₅InO₃(001)", "structure": "perovskite", "substrate": "La₀.₅Y₀.₅InO₃", "face": "(001)", "method": {"program": "dft", "version": "0.2.0 for most permittivities and relaxations of superlattices", "settings": "PAW at 520 eV. Each layer is relaxed in r²SCAN as a strained bulk crystal. Its band edges are those of a dielectric-dependent hybrid, which is PBE0 with its share of exact exchange set once to the inverse of the layer's electronic permittivity in r²SCAN. r²SCAN adds the shifts from a finer k-mesh and from spin–orbit coupling. The potentials at the atoms of an r²SCAN superlattice line up the two layers, whose middles are held while the interfaces relax, and the barriers are the mean of its two interfaces'."}, "check_against_measurements": {"summary": "The barrier for holes was compared with five measured junctions (Schafranek et al., 2011; Treske et al., 2015; Baniecki et al., 2017; Kim et al., 2019; Hoffmann et al., 2026), which are too few for a verdict. Two of the five are photoemission values that their authors think 0.3 and 0.4 eV too small, and two more junctions were left out since laboratories disagree. Its mean error was 0.58 eV in a value, more than the measured values' mean size of 0.34 eV, and 0.43 eV in a change between two junctions, which beats predicting no change (0.73 eV) only through one of the five. Two barriers calculated as 1.1 eV were measured as 0.16 and 0.30 eV, and one calculated as −0.54 eV as 0.15 eV. HSE06, which hadn't been chosen beforehand, did better on the same five, with 0.37 eV in a value and 0.16 eV in a change. The barrier for electrons did worse than predicting no change, with a mean error of 1.2 eV on six junctions, whose values were derived from valence offsets and gaps, or from tunnelling fits that their authors call underestimates (Kim et al., 2017 and 2019; Cho et al., 2021). Alloys and the gaps are unchecked.", "properties": {"barrier for holes": {"bar": "missed, with too few cases, an error in a change of 0.43 eV, against a bar of 0.35 and 0.73 for predicting no change, and an error in a value of 0.58 eV, against a bar of 0.17", "least_change_taken_as_resolved": "0.75 eV"}}, "failed": {"barrier for electrons": "an error in a change of 0.83 eV, against a bar of 0.13 and 0.27 for predicting no change"}}, "warnings": "An alloy is one small ordered cell, the interfaces are undoped, and the atoms don't vibrate. Whether a layer could be grown, or would relax its strain, separate or take another structure, is untested. Each bulk layer keeps a centre of inversion, so a ferroelectric is calculated unpolarised. The superlattice's free planes can polarise. In five junctions with a titanate, barring their moves in the plane changed the r²SCAN line-up by up to 0.05 eV. Relaxed in the DFT code's r²SCAN, eleven alloys' lattice constants lay from 0.1% below to 0.8% above the interpolated ones, so an alloy's strains can be out by that much. Two B cations in equal amounts are in rock-salt order, whose gap may be far from a random alloy's. The layers share an AO plane at one interface and a BO₂ plane at the other, and the barriers are the mean of the two. Those planes leave no charge even where the cations' valences differ, so any electron gas is left out.", "definitions": "The barrier for electrons is the second layer's conduction edge less the first's, and that for holes is the first's valence edge less the second's. Of the four methods, the last is the result, and the only one that the check against measurements speaks of. The substrate only sets the lattice in the plane. Strain is positive under tension, against a lattice that in an alloy is interpolated linearly between calculated ones.", "barriers_from_the_first_layer_into_the_second_eV": {"r²SCAN": {"electrons": 0.054, "holes": 0.146}, "HSE06": {"electrons": 0.087, "holes": 0.372}, "dielectric-dependent hybrid": {"electrons": 0.218, "holes": 0.625}, "that hybrid with spin–orbit coupling": {"electrons": 0.605, "holes": 0.614}}, "calculated_alignment": "straddling (type I)", "layers": [{"material": "PbHfO₃", "is_an_ordered_model_of_an_alloy": false, "strains_along_the_cell_vectors_in_the_plane_percent": [-0.98, -0.98], "principal_strains_in_the_plane_percent": [-0.98, -0.98], "strain_along_the_growth_percent": 0.81, "mean_bonds_A": {"Hf–O": 2.083}, "mean_B_O_B_angles_degrees": {"in the plane": 157.8, "across the plane": 160.9}, "electronic_permittivity_r2scan": 5.78, "share_of_exact_exchange": 0.173, "orbitals_of_the_edges_r2scan": {"valence": {"O 2p": 0.76, "Pb 6s": 0.232}, "conduction": {"O 2s": 0.153, "O 2p": 0.086, "Hf 5s": 0.01, "Hf 6s": 0.007, "Hf 5d": 0.049, "Pb 6p": 0.693}}, "gap_eV": {"r²SCAN": 3.198, "HSE06": 3.767, "dielectric-dependent hybrid": 3.916, "that hybrid with spin–orbit coupling": 3.54}, "structure_before_relaxing_A": {"symbols": ["O", "O", "O", "O", "O", "O", "O", "O", "O", "O", "O", "O", "Hf", "Hf", "Hf", "Hf", "Pb", "Pb", "Pb", "Pb"], "cell": [[5.757, 0.0, 0.0], [0.0, 5.757, 0.0], [0.0, 0.0, 8.270747]], "positions": [[1.295325, 1.583175, -0.206775], [4.173825, 1.295325, 0.206775], [1.583175, 4.461675, -0.206775], [4.461675, 4.173825, 0.206775], [0.287842, 0.0, 2.067687], [2.590658, 2.8785, 2.067687], [1.295325, 1.583175, 4.342148], [4.173825, 1.295325, 3.928599], [1.583175, 4.461675, 4.342148], [4.461675, 4.173825, 3.928599], [-0.287842, 0.0, 6.20306], [3.166342, 2.8785, 6.20306], [0.0, 0.0, 0.0], [2.8785, 2.8785, 0.0], [0.0, 0.0, 4.135374], [2.8785, 2.8785, 4.135374], [2.8785, 0.0, 2.067687], [0.0, 2.8785, 2.067687], [2.8785, 0.0, 6.20306], [0.0, 2.8785, 6.20306]]}, "structure_after_relaxing_A": {"symbols": ["O", "O", "O", "O", "O", "O", "O", "O", "O", "O", "O", "O", "Hf", "Hf", "Hf", "Hf", "Pb", "Pb", "Pb", "Pb"], "cell": [[5.757, 0.0, 0.0], [0.0, 5.757, 0.0], [0.0, 0.0, 8.288275]], "positions": [[1.218978, 1.658159, 8.037342], [4.097478, 1.220341, 0.250933], [1.659522, 4.536659, 8.037342], [4.538022, 4.098841, 0.250933], [0.345531, 0.040934, 2.072069], [2.532969, 2.919434, 2.072069], [1.218978, 1.658159, 4.39507], [4.097478, 1.220341, 3.893205], [1.659522, 4.536659, 4.39507], [4.538022, 4.098841, 3.893205], [5.411469, -0.040934, 6.216206], [3.224031, 2.837566, 6.216206], [0.0, 0.0, 0.0], [2.8785, 2.8785, 0.0], [0.0, 0.0, 4.144138], [2.8785, 2.8785, 4.144138], [2.886708, -0.079377, 2.072069], [-0.008208, 2.799123, 2.072069], [2.870292, 0.079377, 6.216206], [0.008208, 2.957877, 6.216206]]}}, {"material": "La₀.₅Y₀.₅InO₃", "is_an_ordered_model_of_an_alloy": true, "strains_along_the_cell_vectors_in_the_plane_percent": [0.0, 0.0], "principal_strains_in_the_plane_percent": [0.0, 0.0], "strain_along_the_growth_percent": 0.44, "mean_bonds_A": {"In–O": 2.17}, "mean_B_O_B_angles_degrees": {"in the plane": 141.6, "across the plane": 137.0}, "electronic_permittivity_r2scan": 4.36, "share_of_exact_exchange": 0.229, "orbitals_of_the_edges_r2scan": {"valence": {"O 2p": 0.941, "In 4d": 0.052}, "conduction": {"O 2s": 0.257, "O 2p": 0.148, "In 5s": 0.333, "La 5s": 0.01, "La 6s": 0.143, "Y 4s": 0.006, "Y 5s": 0.097}}, "gap_eV": {"r²SCAN": 3.398, "HSE06": 4.226, "dielectric-dependent hybrid": 4.759, "that hybrid with spin–orbit coupling": 4.759}, "structure_before_relaxing_A": {"symbols": ["O", "O", "O", "O", "O", "O", "O", "O", "O", "O", "O", "O", "In", "In", "In", "In", "La", "Y", "La", "Y"], "cell": [[5.757, 0.0, 0.0], [0.0, 5.757, 0.0], [0.0, 0.0, 8.142]], "positions": [[1.295325, 1.583175, -0.203541], [4.173825, 1.295325, 0.203541], [1.583175, 4.461675, -0.203541], [4.461675, 4.173825, 0.203541], [0.287863, 0.0, 2.0355], [2.590637, 2.8785, 2.0355], [1.295325, 1.583175, 4.274541], [4.173825, 1.295325, 3.867459], [1.583175, 4.461675, 4.274541], [4.461675, 4.173825, 3.867459], [-0.287863, 0.0, 6.1065], [3.166363, 2.8785, 6.1065], [0.0, 0.0, 0.0], [2.8785, 2.8785, 0.0], [0.0, 0.0, 4.071], [2.8785, 2.8785, 4.071], [2.8785, 0.0, 2.0355], [0.0, 2.8785, 2.0355], [2.8785, 0.0, 6.1065], [0.0, 2.8785, 6.1065]]}, "structure_after_relaxing_A": {"symbols": ["O", "O", "O", "O", "O", "O", "O", "O", "O", "O", "O", "O", "In", "In", "In", "In", "La", "Y", "La", "Y"], "cell": [[5.757, 0.0, 0.0], [0.0, 5.757, 0.0], [0.0, 0.0, 8.17775]], "positions": [[1.09892, 1.784112, 7.600979], [4.016213, 1.148228, 0.518042], [1.740787, 4.608772, 7.659708], [4.65808, 3.972888, 0.576771], [0.645577, 0.39198, 2.044437], [2.062054, 3.133154, 2.044437], [1.09892, 1.784112, 4.665646], [4.016213, 1.148228, 3.570833], [1.740787, 4.608772, 4.606917], [4.65808, 3.972888, 3.512104], [5.111423, -0.39198, 6.133312], [3.694946, 2.623846, 6.133312], [-0.0, 0.0, -0.0], [2.8785, 2.8785, -0.0], [-0.0, 0.0, 4.088875], [2.8785, 2.8785, 4.088875], [2.939625, -0.300304, 2.044437], [-0.115959, 2.567547, 2.044437], [2.817375, 0.300304, 6.133312], [0.115959, 3.189453, 6.133312]]}}], "superlattice": {"thicknesses_A": {"La₀.₅Y₀.₅InO₃": 22.5, "PbHfO₃": 26.9}, "atoms_held": [1, 3, 6, 8, 11, 14, 17, 20, 23, 26, 29, 31, 34, 36, 39, 42, 45, 48, 51, 53, 56, 59, 63, 66, 70, 73, 76, 79, 82, 85, 89, 92, 95, 98, 102, 105, 108, 111, 115, 118], "structure_before_relaxing_A": {"symbols": ["O", "O", "O", "O", "O", "O", "O", "O", "O", "O", "O", "O", "O", "O", "O", "O", "O", "O", "O", "O", "O", "O", "O", "O", "O", "O", "O", "O", "O", "O", "O", "O", "O", "In", "In", "In", "In", "In", "In", "In", "In", "In", "In", "In", "La", "La", "La", "Y", "Y", "Y", "La", "La", "Y", "Y", "Y", "O", "O", "O", "O", "O", "O", "O", "O", "O", "O", "O", "O", "O", "O", "O", "O", "O", "O", "O", "O", "O", "O", "O", "O", "O", "O", "O", "O", "O", "O", "O", "O", "O", "O", "O", "O", "O", "O", "O", "Hf", "Hf", "Hf", "Hf", "Hf", "Hf", "Hf", "Hf", "Hf", "Hf", "Hf", "Hf", "Hf", "Pb", "Pb", "Pb", "Pb", "Pb", "Pb", "Pb", "Pb", "Pb", "Pb", "Pb", "Pb", "Pb"], "cell": [[5.757, 0.0, 0.0], [0.0, 5.757, 0.0], [0.0, 0.0, 49.425706]], "positions": [[1.09892, 1.784112, 48.848935], [1.09892, 1.784112, 7.600979], [1.09892, 1.784112, 15.778729], [4.016213, 1.148228, 8.695792], [4.016213, 1.148228, 16.873542], [1.740787, 4.608772, 48.907664], [1.740787, 4.608772, 7.659708], [1.740787, 4.608772, 15.837458], [4.65808, 3.972888, 8.754521], [4.65808, 3.972888, 16.932271], [0.645577, 0.39198, 2.044437], [0.645577, 0.39198, 10.222187], [0.645577, 0.39198, 18.399937], [2.062054, 3.133154, 2.044437], [2.062054, 3.133154, 10.222187], [2.062054, 3.133154, 18.399937], [1.09892, 1.784112, 4.665646], [1.09892, 1.784112, 12.843396], [1.09892, 1.784112, 21.021146], [4.016213, 1.148228, 3.570833], [4.016213, 1.148228, 11.748583], [4.016213, 1.148228, 19.926333], [1.740787, 4.608772, 4.606917], [1.740787, 4.608772, 12.784667], [1.740787, 4.608772, 20.962417], [4.65808, 3.972888, 3.512104], [4.65808, 3.972888, 11.689854], [4.65808, 3.972888, 19.867604], [5.111423, 5.36502, 6.133312], [5.111423, 5.36502, 14.311062], [3.694946, 2.623846, 6.133312], [3.694946, 2.623846, 14.311062], [3.694946, 2.623846, 22.488812], [-0.0, -0.0, 0.0], [-0.0, -0.0, 8.17775], [-0.0, -0.0, 16.3555], [2.8785, 2.8785, 8.17775], [2.8785, 2.8785, 16.3555], [-0.0, -0.0, 4.088875], [-0.0, -0.0, 12.266625], [-0.0, -0.0, 20.444375], [2.8785, 2.8785, 4.088875], [2.8785, 2.8785, 12.266625], [2.8785, 2.8785, 20.444375], [2.939625, 5.456696, 2.044437], [2.939625, 5.456696, 10.222187], [2.939625, 5.456696, 18.399937], [5.641041, 2.567547, 2.044437], [5.641041, 2.567547, 10.222187], [5.641041, 2.567547, 18.399937], [2.817375, 0.300304, 6.133312], [2.817375, 0.300304, 14.311062], [0.115959, 3.189453, 6.133312], [0.115959, 3.189453, 14.311062], [0.115959, 3.189453, 22.488812], [1.218978, 1.658159, 24.309948], [1.218978, 1.658159, 32.598223], [1.218978, 1.658159, 40.886498], [4.097478, 1.220341, 24.811814], [4.097478, 1.220341, 33.100089], [4.097478, 1.220341, 41.388364], [4.097478, 1.220341, 0.250933], [1.659522, 4.536659, 24.309948], [1.659522, 4.536659, 32.598223], [1.659522, 4.536659, 40.886498], [4.538022, 4.098841, 24.811814], [4.538022, 4.098841, 33.100089], [4.538022, 4.098841, 41.388364], [4.538022, 4.098841, 0.250933], [0.345531, 0.040934, 26.63295], [0.345531, 0.040934, 34.921225], [0.345531, 0.040934, 43.2095], [2.532969, 2.919434, 26.63295], [2.532969, 2.919434, 34.921225], [2.532969, 2.919434, 43.2095], [1.218978, 1.658159, 28.955951], [1.218978, 1.658159, 37.244226], [1.218978, 1.658159, 45.532501], [4.097478, 1.220341, 28.454086], [4.097478, 1.220341, 36.742361], [4.097478, 1.220341, 45.030636], [1.659522, 4.536659, 28.955951], [1.659522, 4.536659, 37.244226], [1.659522, 4.536659, 45.532501], [4.538022, 4.098841, 28.454086], [4.538022, 4.098841, 36.742361], [4.538022, 4.098841, 45.030636], [5.411469, 5.716066, 22.488812], [5.411469, 5.716066, 30.777087], [5.411469, 5.716066, 39.065362], [5.411469, 5.716066, 47.353637], [3.224031, 2.837566, 30.777087], [3.224031, 2.837566, 39.065362], [3.224031, 2.837566, 47.353637], [-0.0, -0.0, 24.560881], [-0.0, -0.0, 32.849156], [-0.0, -0.0, 41.137431], [2.8785, 2.8785, 24.560881], [2.8785, 2.8785, 32.849156], [2.8785, 2.8785, 41.137431], [2.8785, 2.8785, -0.0], [-0.0, -0.0, 28.705019], [-0.0, -0.0, 36.993294], [-0.0, -0.0, 45.281569], [2.8785, 2.8785, 28.705019], [2.8785, 2.8785, 36.993294], [2.8785, 2.8785, 45.281569], [2.886708, 5.677623, 26.63295], [2.886708, 5.677623, 34.921225], [2.886708, 5.677623, 43.2095], [5.748792, 2.799123, 26.63295], [5.748792, 2.799123, 34.921225], [5.748792, 2.799123, 43.2095], [2.870292, 0.079377, 22.488812], [2.870292, 0.079377, 30.777087], [2.870292, 0.079377, 39.065362], [2.870292, 0.079377, 47.353637], [0.008208, 2.957877, 30.777087], [0.008208, 2.957877, 39.065362], [0.008208, 2.957877, 47.353637]]}, "structure_after_relaxing_A": {"symbols": ["O", "O", "O", "O", "O", "O", "O", "O", "O", "O", "O", "O", "O", "O", "O", "O", "O", "O", "O", "O", "O", "O", "O", "O", "O", "O", "O", "O", "O", "O", "O", "O", "O", "In", "In", "In", "In", "In", "In", "In", "In", "In", "In", "In", "La", "La", "La", "Y", "Y", "Y", "La", "La", "Y", "Y", "Y", "O", "O", "O", "O", "O", "O", "O", "O", "O", "O", "O", "O", "O", "O", "O", "O", "O", "O", "O", "O", "O", "O", "O", "O", "O", "O", "O", "O", "O", "O", "O", "O", "O", "O", "O", "O", "O", "O", "O", "Hf", "Hf", "Hf", "Hf", "Hf", "Hf", "Hf", "Hf", "Hf", "Hf", "Hf", "Hf", "Hf", "Pb", "Pb", "Pb", "Pb", "Pb", "Pb", "Pb", "Pb", "Pb", "Pb", "Pb", "Pb", "Pb"], "cell": [[5.757, 0.0, 0.0], [0.0, 5.757, 0.0], [0.0, 0.0, 49.425706]], "positions": [[1.076838, 1.847935, 49.24126], [1.09892, 1.784112, 7.600979], [1.099424, 1.775008, 15.764274], [4.016213, 1.148228, 8.695792], [3.977588, 1.118445, 16.849281], [1.876127, 4.707777, 49.215021], [1.740787, 4.608772, 7.659708], [1.727586, 4.601585, 15.8415], [4.65808, 3.972888, 8.754521], [4.639261, 3.97495, 16.997485], [0.601271, 0.352696, 2.083241], [0.645577, 0.39198, 10.222187], [0.630449, 0.401165, 18.409074], [2.139406, 3.09413, 2.027805], [2.062054, 3.133154, 10.222187], [2.049856, 3.141279, 18.41726], [1.124253, 1.787934, 4.66711], [1.09892, 1.784112, 12.843396], [0.956583, 1.875059, 20.947378], [4.025544, 1.154485, 3.59173], [4.016213, 1.148228, 11.748583], [4.014918, 1.200386, 19.892377], [1.774059, 4.624516, 4.582114], [1.740787, 4.608772, 12.784667], [1.640449, 4.555781, 20.984777], [4.681204, 3.964831, 3.488523], [4.65808, 3.972888, 11.689854], [4.609725, 4.00409, 19.979017], [5.117649, 5.357523, 6.134473], [5.111423, 5.36502, 14.311062], [3.709528, 2.625096, 6.142771], [3.694946, 2.623846, 14.311062], [3.585187, 2.857536, 22.566862], [0.004208, -0.059227, 0.019697], [0.0, 0.0, 8.17775], [-0.009398, 0.005591, 16.364431], [2.8785, 2.8785, 8.17775], [2.869442, 2.873428, 16.36748], [-0.001893, -0.004745, 4.10687], [0.0, 0.0, 12.266625], [-0.024551, 0.037247, 20.454062], [2.912141, 2.891343, 4.102854], [2.8785, 2.8785, 12.266625], [2.822943, 2.843755, 20.477809], [2.922825, 5.500504, 2.066265], [2.939625, 5.456696, 10.222187], [2.926917, 5.45197, 18.403195], [5.665327, 2.542458, 1.999666], [5.641041, 2.567547, 10.222187], [5.628095, 2.587887, 18.491107], [2.818801, 0.306764, 6.13725], [2.817375, 0.300304, 14.311062], [0.126684, 3.182364, 6.1339], [0.115959, 3.189453, 14.311062], [0.064258, 3.247182, 22.443626], [1.102492, 1.766191, 24.085268], [1.218978, 1.658159, 32.598223], [1.202209, 1.675045, 40.888331], [4.049152, 1.225794, 24.894303], [4.097478, 1.220341, 33.100089], [4.099464, 1.23583, 41.386496], [4.067539, 1.304199, 0.539174], [1.538134, 4.46649, 24.138466], [1.659522, 4.536659, 32.598223], [1.662, 4.553083, 40.882314], [4.490461, 4.143299, 24.881426], [4.538022, 4.098841, 33.100089], [4.520427, 4.115094, 41.384199], [4.537581, 4.023254, 0.556377], [0.361617, -0.030789, 26.606476], [0.345531, 0.040934, 34.921225], [0.343695, 0.090328, 43.202565], [2.51388, 2.908541, 26.607534], [2.532969, 2.919434, 34.921225], [2.507408, 2.962156, 43.202428], [1.24576, 1.636091, 28.968445], [1.218978, 1.658159, 37.244226], [1.224279, 1.654492, 45.495304], [4.106727, 1.234195, 28.44049], [4.097478, 1.220341, 36.742361], [4.156686, 1.314269, 44.97464], [1.630086, 4.513465, 28.968345], [1.659522, 4.536659, 37.244226], [1.628657, 4.538468, 45.507806], [4.514242, 4.128979, 28.426375], [4.538022, 4.098841, 36.742361], [4.439517, 4.189762, 45.007906], [5.245118, 5.474878, 22.566095], [5.406253, 5.698064, 30.769144], [5.411469, 5.716066, 39.065362], [5.400579, 5.943327, 47.333509], [3.232291, 2.837136, 30.769089], [3.224031, 2.837566, 39.065362], [3.15103, 2.929872, 47.37791], [-0.035188, 0.08804, 24.540097], [0.0, 0.0, 32.849156], [-0.007223, -0.005432, 41.136512], [2.886658, 2.899875, 24.515929], [2.8785, 2.8785, 32.849156], [2.872603, 2.8774, 41.137484], [2.821, 2.864485, 0.013558], [0.015602, 0.027259, 28.692743], [0.0, 0.0, 36.993294], [-0.024775, -0.029645, 45.272348], [2.864769, 2.887517, 28.68434], [2.8785, 2.8785, 36.993294], [2.865532, 2.861791, 45.269349], [2.940983, 5.717674, 26.672751], [2.886708, 5.677623, 34.921225], [2.875832, 5.624737, 43.205783], [5.718294, 2.963449, 26.612929], [5.748792, 2.799123, 34.921225], [5.738816, 2.721464, 43.208986], [2.80734, 0.124418, 22.4677], [2.873994, 0.094572, 30.779172], [2.870292, 0.079377, 39.065362], [2.830658, -0.090247, 47.302353], [0.002861, 2.990792, 30.781158], [0.008208, 2.957877, 39.065362], [-0.009372, 2.670088, 47.337032]]}}, "run_times": ["r²SCAN relaxation of a strained layer in the DFT code, 4 runs (20 atoms): 62 to 145 s each on 16 vCPUs (Intel Xeon).", "r²SCAN bands and permittivity of a strained layer in the DFT code, 2 runs (20 atoms): 194 to 200 s each on 16 vCPUs (Intel Xeon).", "r²SCAN, HSE06, dielectric-dependent hybrid and spin–orbit levels of a strained layer in the DFT code, 2 runs (20 atoms): 303 to 333 s each on 16 vCPUs (Intel Xeon).", "r²SCAN relaxation of the superlattice (120 atoms): 612 s on 16 vCPUs (Intel Xeon)."]}